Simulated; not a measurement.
{"formula": "Rb3AgBe2F8", "space_group": "P-3m1", "property": "refractive index and optical absorption", "method": {"name": "r²SCAN by independent particles, moved to HSE06's gap, without excitons, local fields, phonons or spin–orbit coupling", "program": "dft", "known_error": "In our tests on 54 crystals with direct gaps over 1.2 eV, it missed the refractive index measured below the gap by 3% on average, while Abbe numbers were about a quarter too high, and absorption near the edge was often only half the measured."}, "notes": ["The onsets rest on HSE06's gap, which is too narrow in such halides, and leave out excitons, which lower a real edge and so take back part of that error. In our tests on five, that gap lay from 1.5 eV under the measured edge of absorption to 0.3 above it.", "The remaining notes are on the crystal's structure and ground state.", "r²SCAN puts Cu's and Ag's filled d levels too high, so such a compound's gap is typically 1 to 2 eV too narrow, and can close."], "caution": "Some of these results are doubtful; see the notes after them.", "values": {"refractive_index_at_long_wavelengths": 1.44, "electronic_permittivity": 2.08, "refractive_index_at_589_nm": 1.45, "birefringence_at_long_wavelengths": 0.003, "birefringence_at_589_nm": 0.003, "abbe_number": 100, "onset_of_direct_absorption_at_1_per_μm_eV": 8.25, "onset_above_band_gap_eV": 2.36, "onset_of_direct_absorption_at_10_per_μm_eV": 8.62, "direct_absorption_at_589_nm_per_μm": 0, "efficiency_of_an_ideal_solar_cell_0.5_μm_thick_by_direct_absorption_percent": 0.0}, "structure": {"cell": {"a": 5.814, "c": 7.544}, "sites": [["Rb", "1a", 0, 0, 0], ["Rb", "2d", "1/3", "2/3", 0.3324], ["Ag", "1b", 0, 0, 0.5], ["Be", "2d", "1/3", "2/3", 0.7775], ["F", "2d", "1/3", "2/3", 0.9773], ["F", "6i", 0.1886, 0.8114, 0.6996]], "relaxed_in": "r²SCAN", "starting_structure": "a calculated one, made by putting other elements into a structure from the Materials Project or the Crystallography Open Database and relaxing it with the learned potential PET-OMat"}, "ground_state": {"method": "r²SCAN", "program": "dft", "energy_above_hull_meV_per_atom": 11, "magnetic_order": "none"}, "notes_on_the_results": {"notes": ["Every transition is moved up by 1.52 eV, which makes the least direct gap 5.91 eV, as in HSE06. That is also its band gap, to within 0.02 eV.", "The transition across r²SCAN's least direct gap, at Γ, is forbidden or nearly so: its Kane energy 2|p|²/m is under 0.01 eV. The first transition at that point whose mean Kane energy is 1 eV or more lies 2.51 eV higher.", "Direct absorption that is under 1 per μm, but can still matter in a thick piece, begins at the least direct gap of 5.91 eV.", "The polarisations' onsets lie close together: their spread, from where one reaches 1 per μm to where all do, is 0.03 eV.", "Up to 13 eV, the mean ε₂, smoothed by 0.1 eV, has peaks of 0.80 at 9.0 eV, 0.76 at 10.8 eV and 1.4 at 12.5 eV.", "Spin–orbit coupling, which is left out, narrows the band gap by 0.07 eV, and may move the onsets by as much."]}, "run_times": {"this_property": ["HSE06 single point with band energies (14 atoms, 36 k-points, bands at 3 k-points): 22 s on 16 vCPUs (Intel Xeon).", "r²SCAN single point with independent-particle optics (14 atoms, 100 k-points, 99 bands, k·p interpolation between the k-points): 27 s on 4 vCPUs (AMD EPYC).", "r²SCAN single point with independent-particle optics (14 atoms, 100 k-points, 1 k-point for the optics, 26 empty bands): 9 s on 4 vCPUs (AMD EPYC).", "Together these used 8.3 vCPU-minutes."]}}